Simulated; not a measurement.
{"formula": "AlTaO4", "space_group": "Pbcn", "property": "point defect", "of": {"defect": "interstitial Ta"}, "method": {"name": "HSE06 supercell at one k-point, with the atoms held where r²SCAN left them after a search in PBEsol, and corrected for its size", "program": "VASP 6.6.1, with our DFT code for the band gap and the permittivities, and pydefect 0.10.1 for the correction", "known_error": "This sort of defect wasn't checked systematically, but donors' levels deeper than 0.1 eV were 0.3 eV from measured ones on average, and anion vacancies' 0.5 eV."}, "notes": ["Charges from +5 to −1 were calculated, in a supercell of 96 atoms whose images lie 9.5 Å apart. There, at one mean-value k-point, away from Γ, VASP relaxed 22 defect structures with PBEsol, and then, with r²SCAN, the best at each charge that the defect held. A relaxation stops, often at its first step in the second functional, once it is predicted to gain under 4 meV more in the first or 8 meV in the second, and that gain is counted. One that runs out of steps may have up to 50 meV left. The size correction (after Kumagai and Oba) uses a static permittivity of 17 to 46 by axis.", "The remaining notes are on the crystal's structure and ground state.", "In a wide-gap oxide of Ti, V, Nb, Ta, Mo or W, the gap in r²SCAN is typically 0 to 15% below the measured edge of absorption, by our tests."], "caution": "Some of these results are doubtful; see the notes after them.", "values": {"host_band_gap_eV": 4.96, "stable_charges": [5, 3, 1, 0, -1], "further_charges_may_be_stable": true, "transition_levels": [{"charges": "+5/+3", "above_valence_band_eV": 3.72, "below_conduction_band_eV": 1.24}, {"charges": "+3/+1", "above_valence_band_eV": 3.83, "below_conduction_band_eV": 1.13}, {"charges": "+1/0", "above_valence_band_eV": 4.01, "below_conduction_band_eV": 0.95}, {"charges": "0/-1", "above_valence_band_eV": 4.12, "below_conduction_band_eV": 0.84}]}, "structure": {"cell": {"a": 4.473, "b": 11.286, "c": 4.759}, "sites": [["Al", "4c", 0, 0.0651, 0.25], ["Ta", "4c", 0, 0.3319, 0.25], ["O", "8d", 0.2261, 0.1873, 0.081], ["O", "8d", 0.2329, 0.0573, 0.5771]], "relaxed_in": "r²SCAN", "starting_structure": "a measured one from the Crystallography Open Database"}, "ground_state": {"method": "r²SCAN", "program": "our DFT code", "energy_above_hull_meV_per_atom": 0, "magnetic_order": "none"}, "notes_on_the_results": {"notes": ["VASP then ran HSE06 on seven of the defect's structures and on the perfect cell, with the atoms held. Those are the states that were stable in r²SCAN or might become so, and the hybrid hasn't tested any other charge. The valence-band top is the perfect cell's highest level, moved by r²SCAN's step from its k-point to the true top, and the gap of 5.0 eV is HSE06's by our DFT code. These values leave out spin–orbit coupling, which narrows the ground state's gap by 0.02 eV.", "As the Fermi level rises through the gap, the defect's charge goes from +5 to +3, then +1, then 0, then −1. (+5/+3) lies 3.72 eV above the valence-band top and 1.24 eV below the conduction-band bottom. It takes more than one electron at once, but there the charge +4 lies 0.02 eV higher, so near that a negative U isn't shown. (+3/+1) lies 3.83 eV above the valence-band top and 1.13 eV below the conduction-band bottom. It takes more than one electron at once (negative U), and there the charge +2 lies 0.15 eV higher. (+1/0) lies 4.01 eV above the valence-band top and 0.95 eV below the conduction-band bottom. (0/−1) lies 4.12 eV above the valence-band top and 0.84 eV below the conduction-band bottom.", "Counting from the valence-band top, the study from r²SCAN's energies, in the same gap, has (+5/+3) at 3.77 eV; (+3/+1) at 3.84 eV; (+1/0) at 4.00 eV; (0/−1) at 4.09 eV.", "At a charge of +3, it has 6 O at 1.89 to 2.23 Å, and one Al atom has moved 2.0 Å away from it. At a charge of +1, it has 6 O at 1.99 to 2.11 Å. At a charge of +5, it has 6 O at 1.87 to 2.14 Å, and one Al atom has moved 2.0 Å away from it. At a charge of 0, with one unpaired electron and 81% of the atoms' spin on two Ta, it has 6 O at 2.04 to 2.11 Å. At a charge of −1, it has 6 O at 2.11 Å.", "At a charge of +3, HSE06 leaves a force of 0.8 eV/Å, net of any in the perfect cell, on an atom, so that state might gain up to some tenths of an eV by relaxing.", "Where Ta has a partly filled d or f shell, its levels are less sure, since its structures and spins are r²SCAN's, and a hybrid too can misplace such a shell. At a charge of +5 the correction for the cell's size is 1.8 eV. It takes the charge as a point, and hasn't been tested here at so high a charge, so what rests on that state is less sure than usual.", "Each charge's spin was chosen in PBEsol, at a k-point that splits degenerate levels, so a higher one may be the true one. Only its likeliest places were calculated, so a lower one may have been missed. At a charge of +3 and +5 it has pushed one Al so far that it may have taken that atom's site, and left that atom as the interstitial. The two may then cost less apart. Only the nearest neighbours are listed, so longer bonds may be left out.", "The charge 0 is stable by only 0.06 eV, which is within this method's error, so it may not be stable at all. In such a compound of Ta, HSE06's gap may be too wide as well as too narrow, and the levels' depths err with it."]}, "run_times": {"this_property": ["Our DFT code, r²SCAN single point (24 atoms, 40 k-points): 12 s on 4 vCPUs (Intel Xeon Platinum 8259CL).", "Our DFT code, HSE06 single point with band energies (24 atoms, 30 k-points, bands at 3 k-points): 61 s on 16 vCPUs (AMD EPYC).", "Our DFT code, r²SCAN single point with band energies (24 atoms, 108 k-points, bands at 4 k-points): 14 s on 4 vCPUs (AMD EPYC).", "Our DFT code, r²SCAN DFPT Γ-point phonons, permittivity and Born charges with their ground state (24 atoms, 40 k-points, further k-points of its own for the field's response): 39 s on 16 vCPUs (AMD EPYC).", "pydefect, finite-size charge corrections, 32 runs: 2 to 4 s each on 4 vCPUs, summing to 83 s.", "Its runs, timed or not, include those on the perfect crystal, and the semilocal search for the defect's structures."]}}